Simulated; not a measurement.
{"formula": "Na2SrMgBi2", "space_group": "Pmc2_1", "property": "phonon spectrum", "method": {"name": "harmonic phonons by finite displacements in r²SCAN+rVV10", "program": "The DFT code for the forces and phonopy 4.13 for the interpolation, with our own scripts for the force constants and sums", "known_error": "In our tests of r²SCAN on insulators without moments, the highest optical frequency at Γ, without any longitudinal shift, was typically 1.3% from the measured one (91 crystals) and the entropy at 298 K 1.2% (62), with nine in ten within about 6 and 4%, but one soft polar mode was 30% too low."}, "notes": ["The force constants are from frozen waves at 8 distinct wavevectors, on a superlattice that is at least 9 Å across.", "The LO–TO splitting is from Born charges and ε∞ found by perturbation theory with r²SCAN.", "The optical frequencies at Γ are without the shift of the longitudinal modes.", "On a superlattice under 10 Å across the displacements may be off by 5% or more, since it has few of the long waves on which they rest.", "The sums over the modes are given whether or not the crystal survives to each temperature, and leave out anharmonicity and thermal expansion.", "An instability between the calculated wavevectors could be missed, as could a weak one to a uniform strain.", "The Debye temperature is that of a Debye spectrum with the same mean frequency, and can lie far from the usual one, which rests on the sound waves.", "The dispersion's lines are in the reciprocal axes of the conventional cell, and run from Γ up to the wave that doubles the primitive cell. A point with * is interpolated, which is least sure for the lowest branches, and can make a real mode imaginary. At ζ = 0 the longitudinal modes have their shift for that direction. On a superlattice under 10 Å across, a low mode with * can be off by half or more, as one was in our test of HfVGe.", "Wavevectors q are in the reciprocal axes of the conventional cell.", "The vibrations are calculated without spin–orbit coupling, which can shift them with such heavy atoms.", "The remaining notes are on the crystal's structure and ground state.", "Without spin–orbit coupling, the gap in r²SCAN+rVV10 of a compound of Pb, Bi or Po can be far wider than the real one, as it is in PbTe and Bi₂Te₃.", "With spin–orbit coupling a gap in r²SCAN+rVV10 is usually too narrow, so it needn't be nearer the real one than the gap without."], "values": {"has_imaginary_modes": false, "highest_frequency_cm-1": 255, "optical_frequencies_at_gamma_cm-1": [45, 46, 52, 58, 60, 66, 72, 73, 82, 84, 89, 90, 93, 101, 103, 106, 111, 111, 112, 120, 127, 146, 148, 153, 157, 165, 179, 181, 193, 221, 221, 226, 227], "highest_longitudinal_frequency_at_gamma_cm-1": 237, "frequencies_at_zone_boundary_cm-1": {"q = (0, 1/2, 0)": [14, 25, 39, 45, 47, 54, 58, 60, 62, 66, 72, 81, 86, 88, 91, 96, 101, 106, 108, 110, 112, 114, 125, 131, 147, 149, 152, 159, 160, 168, 191, 194, 223, 224, 225, 227], "q = (0, 0, 1/2)": [31, 31, 37, 37, 46, 46, 57, 57, 61, 61, 79, 79, 88, 88, 92, 92, 105, 105, 107, 107, 110, 110, 128, 128, 152, 152, 158, 158, 176, 176, 185, 185, 226, 226, 228, 228], "q = (1/2, 0, 1/2)": [35, 35, 54, 54, 60, 60, 61, 61, 73, 73, 74, 74, 86, 86, 90, 90, 104, 104, 105, 105, 114, 114, 114, 114, 147, 147, 158, 158, 177, 177, 180, 180, 210, 210, 245, 245], "q = (0, 1/2, 1/2)": [36, 36, 40, 40, 54, 54, 56, 56, 62, 62, 75, 75, 88, 88, 90, 90, 107, 107, 107, 107, 112, 112, 121, 121, 151, 151, 158, 158, 165, 165, 192, 192, 226, 226, 226, 226], "q = (1/2, 1/2, 0)": [41, 45, 47, 55, 59, 61, 62, 66, 69, 70, 74, 78, 87, 88, 90, 90, 94, 101, 104, 109, 112, 113, 119, 121, 141, 154, 157, 160, 171, 178, 182, 188, 197, 217, 237, 255], "q = (1/2, 1/2, 1/2)": [43, 43, 50, 50, 53, 53, 62, 62, 72, 72, 76, 76, 85, 85, 90, 90, 102, 102, 106, 106, 114, 114, 116, 116, 149, 149, 159, 159, 180, 180, 181, 181, 209, 209, 247, 247], "q = (1/2, 0, 0)": [48, 48, 48, 52, 57, 60, 62, 66, 68, 69, 73, 81, 84, 91, 92, 94, 98, 99, 100, 108, 111, 115, 117, 121, 143, 151, 153, 160, 168, 180, 181, 187, 198, 214, 242, 244]}, "dispersion_cm-1": {"(ζ, 0, 0)": {"ζ = 0": [0, 0, 0, 45, 46, 52, 60, 60, 66, 72, 73, 82, 89, 90, 92, 93, 101, 103, 106, 111, 111, 120, 126, 127, 146, 148, 156, 157, 165, 179, 181, 193, 221, 221, 227, 237], "ζ = 1/4*": [29, 34, 41, 52, 55, 58, 63, 66, 67, 68, 70, 77, 88, 89, 93, 94, 100, 101, 105, 105, 112, 114, 122, 126, 148, 150, 154, 159, 165, 179, 181, 189, 209, 217, 237, 240], "ζ = 1/2": [48, 48, 48, 52, 57, 60, 62, 66, 68, 69, 73, 81, 84, 91, 92, 94, 98, 99, 100, 108, 111, 115, 117, 121, 143, 151, 153, 160, 168, 180, 181, 187, 198, 214, 242, 244]}, "(0, ζ, 0)": {"ζ = 0": [0, 0, 0, 45, 46, 52, 58, 60, 66, 72, 73, 82, 84, 89, 90, 101, 103, 105, 106, 111, 111, 112, 127, 131, 146, 148, 153, 157, 165, 181, 184, 196, 221, 224, 226, 227], "ζ = 1/4*": [10, 15, 26, 46, 46, 52, 58, 62, 64, 69, 73, 82, 85, 88, 91, 98, 102, 105, 108, 110, 112, 113, 126, 131, 146, 149, 153, 158, 164, 173, 188, 195, 222, 224, 226, 227], "ζ = 1/2": [14, 25, 39, 45, 47, 54, 58, 60, 62, 66, 72, 81, 86, 88, 91, 96, 101, 106, 108, 110, 112, 114, 125, 131, 147, 149, 152, 159, 160, 168, 191, 194, 223, 224, 225, 227]}, "(0, 0, ζ)": {"ζ = 0": [0, 0, 0, 45, 46, 52, 58, 60, 66, 72, 73, 82, 84, 90, 92, 93, 102, 103, 108, 111, 111, 120, 123, 127, 148, 153, 157, 159, 167, 179, 181, 193, 221, 222, 226, 227], "ζ = 1/4*": [17, 20, 31, 43, 45, 49, 55, 58, 62, 71, 75, 81, 85, 90, 92, 92, 103, 103, 108, 109, 110, 116, 125, 128, 149, 153, 157, 159, 170, 179, 182, 190, 225, 225, 226, 227], "ζ = 1/2": [31, 31, 37, 37, 46, 46, 57, 57, 61, 61, 79, 79, 88, 88, 92, 92, 105, 105, 107, 107, 110, 110, 128, 128, 152, 152, 158, 158, 176, 176, 185, 185, 226, 226, 228, 228]}}, "density_of_states": {"bin_width_cm-1": 20, "percent_of_modes": [0, 5, 13, 15, 13, 17, 3, 11, 6, 6, 4, 5, 2]}, "mean_frequency_cm-1": 115, "mean_frequency_by_element_cm-1": {"Na": 129, "Sr": 104, "Mg": 195, "Bi": 67}, "debye_temperature_of_the_mean_frequency_K": 221, "widest_gap_cm-1": 10, "branch_groups": [{"branches": 24, "range_cm-1": [0, 131], "kinetic_energy_percent": {"Bi": 48, "Na": 26, "Sr": 23}}, {"branches": 12, "range_cm-1": [141, 255], "kinetic_energy_percent": {"Na": 48, "Mg": 45}}], "zero_point_energy_meV_per_atom": 21.5, "vibrational_free_energy_meV_per_atom": {"50 K": 20, "100 K": 13, "200 K": -15, "298 K": -54, "600 K": -220, "1000 K": -499}, "vibrational_entropy_J_per_K_mol_atoms": {"50 K": 7.7, "100 K": 18.8, "200 K": 33.9, "298 K": 43.3, "600 K": 60.5, "1000 K": 73.2}, "isochoric_heat_capacity_J_per_K_mol_atoms": {"50 K": 12.1, "100 K": 19.5, "200 K": 23.3, "298 K": 24.2, "600 K": 24.7, "1000 K": 24.9}, "isochoric_specific_heat_at_298_K_J_per_g_K": 0.252, "mean_on_site_force_constant_N_per_m": {"Na": 25, "Sr": 61, "Mg": 58, "Bi": 68}, "rms_displacement_along_one_axis_at_298_K_Å": {"Na": 0.173, "Sr": 0.118, "Mg": 0.127, "Bi": 0.116}, "rms_displacement_along_one_axis_at_0_K_Å": {"Na": 0.08, "Sr": 0.046, "Mg": 0.064, "Bi": 0.038}, "rms_displacement_by_axis_at_298_K_Å": {"Na": {"a": 0.185, "b": 0.16, "c": 0.174}, "Sr": {"a": 0.116, "b": 0.13, "c": 0.107}, "Mg": {"a": 0.121, "b": 0.129, "c": 0.132}, "Bi": {"a": 0.115, "b": 0.117, "c": 0.117}}}, "structure": {"cell": {"a": 4.89, "b": 9.221, "c": 8.175}, "sites": [["Na", "2a", 0, 0.1654, 0], ["Na", "2b", 0.5, 0.0796, 0.3236], ["Sr", "2a", 0, 0.442, 0.3619], ["Mg", "2b", 0.5, 0.3103, 0.7071], ["Bi", "2a", 0, 0.1569, 0.6147], ["Bi", "2b", 0.5, 0.376, 0.0762]], "relaxed_in": "r²SCAN+rVV10", "starting_structure": "a calculated one, made by putting other elements into a structure from the Materials Project or the Crystallography Open Database and relaxing it with the learned potential PET-OMat"}, "ground_state": {"method": "r²SCAN+rVV10", "program": "dft", "energy_above_hull_meV_per_atom": 0, "magnetic_order": "none"}, "notes_on_the_results": {"notes": ["The zone's boundary is listed only where a wave doubles the cell. The softest mode there has 77% of its kinetic energy on Bi and 15% on Sr, and moves the atoms mostly along a."]}, "run_times": {"this_property": ["r²SCAN+rVV10 single point, 97 runs: from 13 s (12 atoms, 192 k-points) to 2.8 min (24 atoms, 96 k-points) on 16 vCPUs, summing to 62 min.", "r²SCAN DFPT permittivity and Born charges with their ground state (12 atoms, 108 k-points, further k-points of its own for the field's response): 77 s on 16 vCPUs (AMD EPYC).", "phonopy, phonon spectrum and thermal properties from given force constants (12 atoms): 2 s on 4 vCPUs (AMD EPYC).", "phonopy, phonon density of states from given force constants (12 atoms): 2 s on 4 vCPUs (AMD EPYC).", "phonopy, phonon dispersion from given force constants (12 atoms): 2 s on 4 vCPUs (AMD EPYC).", "Together these used 17 vCPU-hours."]}}